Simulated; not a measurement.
{"step": "SiH3CH3* → SiH2CH3* + H*", "face": "tetragonal MoSi₂(112)", "about": "Part of a network of reactions for the thermal atomic layer deposition of MoSi2 on itself. The slab was cut from the crystal at rev-vdW-DF2's lattice (a = 3.215, c = 7.867 Å), and is 8.3 Å thick, with its lowest 57% of atoms held and Si outermost. In rev-vdW-DF2 it had the lowest surface energy of 19 endings of 9 low-index faces that aren't polar, each in its smallest cell, at chemical potentials midway between those of the film's equilibria with its two neighbouring solids. In rev-vdW-DF2's tests of this slab with Cl, CO and an adatom, a finer k-mesh than the energies' moved an energy of adsorption by up to 0.02 eV (1.8%), a wider cell (where the site was the same) by 0.03 eV (2.3%), and more held layers by 0.09 eV (7.4%), where the percentages are of those energies' mean size. Its outer atoms shift off their symmetric places, in patterns that lie within 0.02 eV a cell of one another. The film is taken to be this form of the crystal, though it may grow in another, or be amorphous.", "method": "Plane-wave PAW DFT in our DFT code. rev-vdW-DF2 made the structures and vibrations, from starts that learned potentials proposed, and r²SCAN+rVV10, optB88-vdW and RPBE are single points on those structures. optB88-vdW is close kin to rev-vdW-DF2, so their agreement shows little, and RPBE has no dispersion, so it binds large fragments too weakly. A star marks what is adsorbed. Each fragment is alone in its cell on a clean face, where a film that grows is crowded and rough. Energies are electronic, with no zero-point energy unless they say so. The slab is Mo24Si60, with its lowest 48 atoms held, in a cell of 1.24 nm² by 25 Å, with a dipole correction. Its k-mesh is 2×2 shifted for structures and 3×3 for energies, which are extrapolated from a Gaussian smearing of 0.2 eV. Each energy had a search for lower electronic states. rev-vdW-DF2's also tested for a magnet, and the other methods have spin only where it found one. Wavenumbers are with the slab held still, so by the reduced mass the stretch of a bond to one of its atoms is too low, by up to about half where that atom is much the lighter. Reactants and products are each at their lowest found, and apart, from runs that aren't among those timed here. For a metal complex that any cycle doses, a whole silane, H2, O2, O3 and N2O, that is only among the forms in which it lands from the gas. Free molecules and solids were relaxed in rev-vdW-DF2 too, in cells and meshes of their own, and each method has one cutoff for them and the slab. Atoms count as bonded within 1.22 times the sum of their covalent radii plus 0.1 Å, and hollows of different stacking aren't told apart.", "search": "The learned potential PET-MAD began 18 scans and 40 guesses with the bonds half made, and refined the lowest, which it also tried at 24 other places. Another learned potential climbed from 32 copies of the lowest tops. DFT tried 4 of the lowest paths, and a lower one may exist. Moves between sites and conformers are taken to be faster than the step. One calculator jumped between all these structures, which is the likely cause of any warning on its trajectory's energy.", "known_errors": ["Against 15 barriers of small molecules on Ru, Rh, Ir and NiAl, derived from measurements (three are those of functionals that match molecular beams, one of them RPBE), the mean absolute error was 0.41 eV (46% of the mean size) in rev-vdW-DF2, 0.50 (55%) in r²SCAN+rVV10, 0.35 (39%) in optB88-vdW and 0.16 (18%) in RPBE. On average rev-vdW-DF2 put the 7 from the gas 0.56 eV (77%) too low, the 5 splittings on the surface 0.29 eV (31%) too low and the 3 recombinations 0.28 eV (22%) too high. In rev-vdW-DF2, 29 differences between them of over 0.2 eV (0.87 on average) were 58% off, and 86% had the right sign. So rev-vdW-DF2 missed our pass mark (0.2 eV and 25%, with differences under 50% off and 85% right in sign). RPBE met it. Trends between faces are barely tested. No measured case had a halogen, a precursor or a large ligand, or was on Mo or a silicide.", "A random 162 steps were searched again on PET-MAD alone, about three times as hard and from another seed. In rev-vdW-DF2 its top was over 0.1 eV lower (about 14% of a typical barrier) in 24, and that much higher in 11. Only 10 of the lower ones were converged saddles that lead to the products, and those were at most 0.5 eV lower.", "As a test of the program alone, VASP made r²SCAN+rVV10 single points on the same structures for 1099 steps of smaller fragments without spin. Its barriers differed from our DFT code's by a mean 0.004 eV (0.6% of their mean size), and by at most 0.03."], "outcome": "The top is a saddle that was converged on DFT's forces, with a negative curvature along its mode. DFT relaxations from its two sides gave the structures before and after it. Those could stop at 0.05 eV/Å, so either may be a shelf and no true minimum.", "top_above_the_reactants_eV": {"rev-vdW-DF2": 0.37, "r²SCAN+rVV10": 0.36, "optB88-vdW": 0.45, "RPBE": 0.51, "range": "0.15 eV, 36% of their mean size (0.09 eV without RPBE)"}, "top_above_the_free_molecule_eV": {"rev-vdW-DF2": 0.05, "r²SCAN+rVV10": 0.05, "optB88-vdW": 0.07, "RPBE": 0.65, "range": "0.60 eV, 293% of their mean size (0.02 eV without RPBE)", "signs": "agree"}, "reaction_energy_eV": {"rev-vdW-DF2": -1.07, "r²SCAN+rVV10": -1.24, "optB88-vdW": -1.06, "RPBE": -1.1, "range": "0.18 eV, 16% of their mean size (0.18 eV without RPBE)", "signs": "agree"}, "rates": {"about": "By transition-state theory, at kT/h over the highest in free energy of the top and the two sides, with no tunnelling, diffusion or count of equivalent paths. Where two fragments meet, a constant is per site, and is to be multiplied by both coverages. The adsorbate's atoms vibrate harmonically on a rigid slab, with imaginary modes and those under 50 cm⁻¹ raised to that, which understates the entropy of what is loosely bound.", "°C": [200, 300, 400], "forward": {"rev-vdW-DF2_zero_point_change_to_the_top_eV": -0.08, "rev-vdW-DF2_prefactor_over_the_top_at_300_°C_per_s": "3.1e+11", "log10_rate_constant_per_s": {"rev-vdW-DF2": [8.4, 8.9, 9.3], "r²SCAN+rVV10": [8.4, 9.0, 9.3], "optB88-vdW": [7.5, 8.2, 8.7], "RPBE": [6.9, 7.7, 8.3], "range": [1.5, 1.3, 1.0], "range_without_RPBE": [0.9, 0.8, 0.6]}}, "backward": {"rev-vdW-DF2_zero_point_change_to_the_top_eV": -0.07, "rev-vdW-DF2_prefactor_over_the_top_at_300_°C_per_s": "4.3e+12", "log10_rate_constant_per_s": {"rev-vdW-DF2": [-2.0, 0.6, 2.4], "r²SCAN+rVV10": [-3.7, -0.8, 1.2], "optB88-vdW": [-2.8, -0.1, 1.8], "RPBE": [-3.7, -0.9, 1.2], "range": [1.7, 1.5, 1.2], "range_without_RPBE": [1.7, 1.4, 1.2]}}, "from_the_gas": {"about": "Of an ideal gas that is trapped at every collision, and then either leaves or takes this step, on 15 sites a nm².", "collisions_per_site_and_s_at_10_Pa": [12000.0, 11000.0, 10000.0], "log10_chance_per_collision": {"rev-vdW-DF2": [-3.4, -3.2, -3.1], "r²SCAN+rVV10": [-3.3, -3.2, -3.1], "optB88-vdW": [-3.6, -3.4, -3.3], "RPBE": [-9.7, -8.5, -7.6], "range": [6.4, 5.3, 4.5], "range_without_RPBE": [0.3, 0.2, 0.2]}}}, "in_rev-vdW-DF2": {"apart": {"SiH3CH3*": "no bond to the slab", "SiH2CH3*": "Si to 1 Si", "H*": "H to 1 Si"}, "along_the_path": {"before": {"eV_against_the_top_on_the_structures_mesh": -0.41, "parting_Si5–H7_Å": 1.51, "bonded": "no bond to the slab"}, "top": {"eV_against_the_top_on_the_structures_mesh": 0.0, "parting_Si5–H7_Å": 1.69, "bonded": "Si to 1 Si; H to 1 Si"}, "after": {"eV_against_the_top_on_the_structures_mesh": -0.66, "parting_Si5–H7_Å": 2.85, "bonded": "Si to 2 Si; H to 1 Si"}}, "at_the_top": {"bonds_to_the_slab_Å": {"Si5–Si(s)": [2.85], "H7–Si(s)": [1.69]}, "own_bonds_Å": {"C1–H2": 1.1, "C1–H3": 1.1, "C1–H4": 1.1, "C1–Si5": 1.88, "Si5–H6": 1.53, "Si5–H7": 1.69, "Si5–H8": 1.51}, "bader_charge_e": -0.23, "bader_charges_e": {"C1": -0.73, "H2": 0.03, "H3": 0.03, "H4": 0.03, "Si5": 2.33, "H6": -0.62, "H7": -0.65, "H8": -0.64}, "work_function_eV": {"clean": 4.58, "with_it": 4.3}, "largest_move_of_a_slab_atom_Å": 0.26, "wavenumbers_cm-1": "217i 58 68 77 120 144 385 464 562 673 713 795 838 866 921 1228 1372 1394 1407 1799 2072 2935 3013 3019", "structure_Å": "C1 0.00 0.00 2.83; H2 -0.04 -0.87 2.17; H3 -1.00 0.46 2.86; H4 0.26 -0.34 3.85; Si5 1.28 1.25 2.26; H6 2.61 0.61 1.86; H7 0.44 2.56 1.61; H8 1.67 2.15 3.40; Si(s) 0.83 0.53 -0.45; Si(s) 0.08 3.06 0.04"}}, "notes": ["SiH3CH3* is taken as it lands from the gas, with no full bond from its Si to the slab. A form with one may be much lower, and may be the one in which it lands on another face.", "In RPBE the reactant lies above the free molecule at this structure, so that method's rates here mean little."], "run_times": ["a search for a fragment's poses with the learned potential PET-MAD (92 atoms): 334 s on 16 vCPUs (AMD EPYC).", "a search for a step's saddles with the learned potential PET-MAD (92 atoms): 2,032 s on 16 vCPUs (AMD EPYC).", "rev-vdW-DF2 search for a saddle and its ends in our DFT code, with the learned potential PET-MAD choosing the steps, 2 runs (92 atoms): 535 to 1,056 s each on 16 vCPUs (AMD EPYC).", "rev-vdW-DF2 relaxation of a slab in our DFT code (84 atoms): 23 s on 16 vCPUs (AMD EPYC).", "rev-vdW-DF2 single point on a slab in our DFT code, with a search for lower electronic states, 3 runs (84 to 92 atoms): 16 to 203 s each on 16 vCPUs (AMD EPYC).", "r²SCAN+rVV10 single point on a slab in our DFT code, with a search for lower electronic states, 2 runs (84 to 92 atoms): 92 to 119 s each on 16 vCPUs (AMD EPYC).", "optB88-vdW single point on a slab in our DFT code, with a search for lower electronic states, 2 runs (84 to 92 atoms): 29 to 48 s each on 16 vCPUs (AMD EPYC).", "RPBE single point on a slab in our DFT code, with a search for lower electronic states, 2 runs (84 to 92 atoms): 41 to 46 s each on 16 vCPUs (AMD EPYC).", "searches for saddles and their ends with a learned potential, and not DFT (92 atoms): 9 s on one shared H100.", "rev-vdW-DF2 force constants of an adsorbate by finite differences in our DFT code, 2 runs (92 atoms): 245 to 424 s each on 16 vCPUs (AMD EPYC)."]}